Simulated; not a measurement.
{"material": "Pb on GaSb(110)", "family": "semiconductors under one contact", "design": {"semiconductor": "GaSb", "face": "(110)", "contact": "Pb"}, "name": "Pb on GaSb(110)", "semiconductor": "GaSb", "semiconductor_face": "(110)", "contact": "Pb", "contact_structure": "fcc", "contact_space_group": "Fm-3m", "spin": "none, so any magnetic order is left out", "terminating_element": null, "segregated_element": null, "method": "Periodic cells of alternating semiconductor and contact, each with two interfaces and its own orientation of the contact, which takes the strain. The learned potential PET-MAD chose each cell's endings and arrangement. Our DFT code then relaxed all but the semiconductor's middle in r²SCAN (PAW, 480 eV). A barrier joins r²SCAN's Fermi level to the bulk's HSE06 band edges through the electrostatic potential in that middle, with spin–orbit coupling in the valence edge. It and the interface energy are means of the cell's two interfaces. The interface energy is against the bulk semiconductor and the strained contact, whose strain energy is the learned potential's, at the chemical potentials given, and against the pure element for any added atoms. A relaxation has settled once its forces are under 0.12 eV/Å and the next step promises under 0.03 eV, or once they are under 0.35 eV/Å and two steps have gained under 0.03 eV.", "check_against_measurements": {"summary": "The calculated electron barriers were compared with 84 published values, for cleanly laid metals and a few silicides on 16 semiconductors, and their difference between two semiconductors under one contact was 0.42 eV off (root mean square), or 0.38 eV without two partly finished cases. Diamond, SiC, GaN and ZnO were then set aside, as their barriers had been 0.6 to 1.2 eV off in separate checks of changing the contact, and on the other eleven it was 0.30 eV off, against 0.58 eV for predicting none, with barriers that were 0.16 eV too low on average, and nearly 0.4 eV on ZnS, ZnTe and CdTe. The difference between two contacts on one III–V crystal was worse than predicting none, and so was that between two nitrides or other such compounds on Si or Ge. On Ge, counting a later comparison, six of the seven contacts that were calculated under 0.35 eV measure 0.49 to 0.60. The ordered alloys, InAs, GaSb, AlSb, AlP, BP, BAs, BeTe, CdSe, the polar faces of CdS, compound contacts on any of these but Si and Ge, hole barriers, interface energies and the effect of changing the face are unchecked.", "properties": {"electron barrier": {"bar": "missed, with an error in a change of 0.42 eV, against a bar of 0.40 and 1.50 for predicting no change, once two partly finished cases are counted", "least_change_taken_as_resolved": "0.45 eV"}}, "failed": {"a barrier's change between two contacts on one III–V crystal": "an error in a change of 0.22 eV, against a bar of 0.40 and 0.17 for predicting no change", "a barrier's change between two nitrides or other such compounds on Si or Ge": "an error in a change of 0.36 eV, against a bar of 0.40 and 0.26 for predicting no change"}}, "notes": ["every interface is clean and at 0 K; the search lets the outer 3 to 4 Å of each crystal mix, which for a reactive metal can take up most or all of the contact, as that may be only 11 Å thick", "the search is short and can miss the lowest arrangement, and the barriers have no image lowering or band bending", "the k-mesh is shifted to leave out the zone's centre, so states at a band's very edge aren't sampled; a negative barrier means that the Fermi level lies in the band, and its size is rough", "VASP supplied the band edges' small steps from the k-mesh to the true extrema, and the spin–orbit shift"], "caution": "Some of these results are doubtful; see the notes after them.", "electron_barrier_eV": 0.52, "hole_barrier_eV": 0.01, "hse06_band_gap_eV": 0.54, "interface_energy_J_per_m2": 0.47, "values_are": "means over the cells", "cells_without_a_result": 0, "barrier_standard_error_eV": 0.1, "barrier_standard_error_is": "from the 0.14 eV by which such a contact's cells usually scatter", "chemical_potentials_against_the_elements_eV": {"Ga": -0.23, "Sb": -0.23, "Pb": 0.0}, "cells": [{"contact_face": "(110)", "contact_strains_percent": [0.2, 0.2], "area_angstrom2": 53.2, "formula": "Ga21Pb24Sb24", "electron_barrier_eV": 0.5, "hole_barrier_eV": 0.04, "interface_energy_J_per_m2": 0.46, "k_mesh": [4, 4, 1], "largest_force_eV_per_angstrom": 0.068, "relaxation_settled": true, "thickest_mixed_layer_angstrom": 0.0, "contact_atoms": 24, "contact_atoms_over_3.6_angstrom_from_the_semiconductors": 16, "structure_from_the_learned_potential": {"lattice_angstrom": [[0.0, 6.132, 0.0], [-8.672, 0.0, 0.0], [-0.064, 2.109, 40.042]], "species": ["Pb", "Pb", "Pb", "Pb", "Pb", "Pb", "Sb", "Sb", "Ga", "Sb", "Sb", "Ga", "Sb", "Ga", "Ga", "Sb", "Sb", "Sb", "Ga", "Ga", "Sb", "Sb", "Ga", "Ga", "Sb", "Sb", "Ga", "Ga", "Sb", "Sb", "Ga", "Ga", "Sb", "Sb", "Ga", "Ga", "Sb", "Sb", "Ga", "Ga", "Ga", "Sb", "Ga", "Sb", "Ga", "Sb", "Ga", "Sb", "Ga", "Sb", "Sb", "Pb", "Pb", "Pb", "Pb", "Pb", "Pb", "Pb", "Pb", "Pb", "Pb", "Pb", "Pb", "Pb", "Pb", "Pb", "Pb", "Pb", "Pb"], "cartesian_positions_angstrom": [[-1.459, 0.635, -15.735], [-4.226, 4.552, -15.417], [-7.007, 2.601, -15.14], [-1.287, 3.615, -14.204], [-4.335, 5.998, -12.466], [-8.634, 5.959, -12.343], [-6.479, 1.852, -12.192], [-2.134, 1.762, -11.991], [-6.499, 3.087, -9.802], [-4.334, 4.635, -9.783], [-8.664, 4.614, -9.708], [-2.168, 3.099, -9.711], [-6.492, 1.548, -7.616], [-4.341, 6.135, -7.593], [-8.659, 6.155, -7.57], [-2.172, 1.528, -7.576], [-4.336, 4.599, -5.42], [0.0, 4.599, -5.42], [-2.168, 3.066, -5.42], [-6.504, 3.066, -5.42], [-2.168, 1.533, -3.252], [-6.504, 1.533, -3.252], [0.0, 0.0, -3.252], [-4.336, 0.0, -3.252], [0.0, 4.599, -1.084], [-4.336, 4.599, -1.084], [-6.504, 3.066, -1.084], [-2.168, 3.066, -1.084], [-6.504, 1.533, 1.084], [-2.168, 1.533, 1.084], [-4.336, 0.0, 1.084], [0.0, 0.0, 1.084], [-4.336, 4.599, 3.252], [0.0, 4.599, 3.252], [-2.168, 3.066, 3.252], [-6.504, 3.066, 3.252], [-2.168, 1.533, 5.42], [-6.504, 1.533, 5.42], [0.0, 0.0, 5.42], [-4.336, 0.0, 5.42], [-6.513, 3.094, 7.578], [-4.331, 4.602, 7.583], [-2.17, 3.056, 7.591], [-0.016, 4.609, 7.611], [-4.387, 6.139, 9.747], [-6.52, 1.564, 9.744], [-8.653, 6.148, 9.79], [-2.181, 1.523, 9.76], [-2.101, 3.247, 11.764], [-4.329, 4.649, 11.939], [-0.012, 4.797, 12.1], [-6.544, 2.756, 12.473], [-4.43, 0.241, 14.4], [-1.858, 2.046, 14.281], [-1.004, 5.258, 15.02], [-7.304, 1.571, 15.703], [-4.375, 3.529, 15.962], [-7.371, 4.605, 17.418], [-4.493, 0.47, 17.772], [-1.549, 2.488, 17.486], [-7.348, 1.516, 19.314], [-4.469, 3.566, 19.388], [-1.518, 5.546, 19.072], [-7.33, 4.58, 21.021], [-4.518, 0.51, 21.161], [-1.568, 2.574, 20.996], [-7.352, 1.579, 23.05], [-4.487, 3.51, 22.983], [-1.543, 5.64, 22.479]]}, "structure_relaxed_in_r2scan": {"lattice_angstrom": [[0.0, 6.132, 0.0], [-8.672, 0.0, 0.0], [-0.036, 1.924, 40.042]], "species": ["Pb", "Pb", "Pb", "Pb", "Pb", "Pb", "Sb", "Sb", "Ga", "Sb", "Sb", "Ga", "Sb", "Ga", "Ga", "Sb", "Sb", "Sb", "Ga", "Ga", "Sb", "Sb", "Ga", "Ga", "Sb", "Sb", "Ga", "Ga", "Sb", "Sb", "Ga", "Ga", "Sb", "Sb", "Ga", "Ga", "Sb", "Sb", "Ga", "Ga", "Ga", "Sb", "Ga", "Sb", "Ga", "Sb", "Ga", "Sb", "Ga", "Sb", "Sb", "Pb", "Pb", "Pb", "Pb", "Pb", "Pb", "Pb", "Pb", "Pb", "Pb", "Pb", "Pb", "Pb", "Pb", "Pb", "Pb", "Pb", "Pb"], "cartesian_positions_angstrom": [[-1.55, 0.641, -15.828], [-4.246, 4.668, -15.556], [-6.946, 2.556, -15.091], [-1.246, 3.612, -14.161], [-4.393, 5.886, -12.476], [-8.632, 5.966, -12.36], [-6.454, 1.832, -12.153], [-2.207, 1.72, -12.013], [-6.498, 3.102, -9.768], [-4.316, 4.62, -9.759], [-8.674, 4.617, -9.722], [-2.156, 3.069, -9.73], [-6.493, 1.537, -7.608], [-4.337, 6.134, -7.589], [-8.66, 6.148, -7.57], [-2.166, 1.524, -7.578], [-4.336, 4.599, -5.42], [0.0, 4.599, -5.42], [-2.168, 3.066, -5.42], [-6.504, 3.066, -5.42], [-2.168, 1.533, -3.252], [-6.504, 1.533, -3.252], [0.0, 0.0, -3.252], [-4.336, 0.0, -3.252], [0.0, 4.599, -1.084], [-4.336, 4.599, -1.084], [-6.504, 3.066, -1.084], [-2.168, 3.066, -1.084], [-6.504, 1.533, 1.084], [-2.168, 1.533, 1.084], [-4.336, 0.0, 1.084], [0.0, 0.0, 1.084], [-4.336, 4.599, 3.252], [0.0, 4.599, 3.252], [-2.168, 3.066, 3.252], [-6.504, 3.066, 3.252], [-2.168, 1.533, 5.42], [-6.504, 1.533, 5.42], [0.0, 0.0, 5.42], [-4.336, 0.0, 5.42], [-6.503, 3.102, 7.574], [-4.324, 4.611, 7.587], [-2.17, 3.06, 7.594], [-0.014, 4.612, 7.615], [-4.378, 6.145, 9.756], [-6.5, 1.591, 9.749], [-8.646, 6.191, 9.767], [-2.183, 1.545, 9.776], [-2.091, 3.302, 11.78], [-4.348, 4.682, 11.983], [-0.007, 4.872, 12.094], [-6.597, 2.767, 12.494], [-4.342, 0.321, 14.415], [-1.684, 2.042, 14.28], [-1.043, 5.212, 15.02], [-7.346, 1.539, 15.597], [-4.426, 3.511, 15.934], [-7.422, 4.577, 17.425], [-4.453, 0.368, 17.718], [-1.575, 2.509, 17.481], [-7.36, 1.456, 19.124], [-4.424, 3.507, 19.277], [-1.584, 5.681, 19.322], [-7.344, 4.568, 20.913], [-4.514, 0.416, 21.087], [-1.53, 2.632, 20.929], [-7.273, 1.387, 23.208], [-4.53, 3.397, 22.843], [-1.607, 5.652, 22.596]]}}, {"contact_face": "(100)", "contact_strains_percent": [6.3, 0.2], "area_angstrom2": 79.8, "formula": "Ga35Pb35Sb39", "electron_barrier_eV": 0.55, "hole_barrier_eV": -0.01, "interface_energy_J_per_m2": 0.48, "k_mesh": [4, 4, 1], "largest_force_eV_per_angstrom": 0.055, "relaxation_settled": true, "thickest_mixed_layer_angstrom": 0.0, "contact_atoms": 35, "contact_atoms_over_3.6_angstrom_from_the_semiconductors": 24, "structure_from_the_learned_potential": {"lattice_angstrom": [[4.336, 6.132, 0.0], [-8.672, 6.132, 0.0], [0.51, 2.365, 42.055]], "species": ["Pb", "Pb", "Pb", "Pb", "Pb", "Pb", "Pb", "Pb", "Pb", "Pb", "Pb", "Sb", "Sb", "Sb", "Ga", "Sb", "Sb", "Ga", "Ga", "Ga", "Sb", "Ga", "Ga", "Sb", "Sb", "Sb", "Ga", "Sb", "Sb", "Sb", "Ga", "Ga", "Ga", "Sb", "Sb", "Sb", "Ga", "Ga", "Ga", "Sb", "Sb", "Sb", "Ga", "Ga", "Ga", "Sb", "Sb", "Sb", "Ga", "Ga", "Ga", "Sb", "Sb", "Sb", "Ga", "Ga", "Ga", "Sb", "Sb", "Sb", "Ga", "Ga", "Ga", "Sb", "Sb", "Ga", "Sb", "Ga", "Ga", "Ga", "Ga", "Sb", "Ga", "Sb", "Sb", "Sb", "Ga", "Sb", "Ga", "Ga", "Sb", "Ga", "Sb", "Sb", "Sb", "Pb", "Pb", "Pb", "Pb", "Pb", "Pb", "Pb", "Pb", "Pb", "Pb", "Pb", "Pb", "Pb", "Pb", "Pb", "Pb", "Pb", "Pb", "Pb", "Pb", "Pb", "Pb", "Pb", "Pb"], "cartesian_positions_angstrom": [[-1.666, 9.474, -16.522], [-7.044, 8.43, -16.373], [-0.933, 4.418, -16.357], [-3.964, 6.5, -16.386], [-4.676, 11.73, -16.161], [1.269, 7.632, -16.13], [-4.647, 8.875, -14.247], [-2.917, 4.142, -13.842], [-1.725, 10.43, -13.574], [-0.006, 5.842, -12.576], [-4.424, 12.159, -12.563], [-2.301, 1.845, -12.045], [-2.189, 7.794, -12.041], [-6.406, 7.788, -12.027], [-4.316, 6.113, -11.842], [-4.325, 10.802, -9.832], [-0.001, 4.621, -9.817], [-6.48, 9.239, -9.782], [-2.181, 9.208, -9.764], [-2.149, 3.062, -9.71], [-4.318, 4.594, -9.671], [-0.002, 6.119, -7.619], [-4.321, 12.262, -7.61], [-6.507, 7.692, -7.603], [-2.162, 7.673, -7.59], [2.171, 7.644, -7.572], [-4.344, 6.168, -7.554], [-4.336, 4.599, -5.42], [-4.336, 10.731, -5.42], [0.0, 4.599, -5.42], [-2.168, 9.198, -5.42], [-6.504, 9.198, -5.42], [-2.168, 3.066, -5.42], [-2.168, 7.665, -3.252], [-6.504, 7.665, -3.252], [-2.168, 1.533, -3.252], [-4.336, 6.132, -3.252], [-4.336, 12.264, -3.252], [0.0, 6.132, -3.252], [-4.336, 4.599, -1.084], [-4.336, 10.731, -1.084], [0.0, 4.599, -1.084], [-2.168, 9.198, -1.084], [-6.504, 9.198, -1.084], [-2.168, 3.066, -1.084], [-2.168, 7.665, 1.084], [-6.504, 7.665, 1.084], [-2.168, 1.533, 1.084], [-4.336, 6.132, 1.084], [4.336, 6.132, 1.084], [0.0, 6.132, 1.084], [-4.336, 4.599, 3.252], [-4.336, 10.731, 3.252], [0.0, 4.599, 3.252], [-2.168, 9.198, 3.252], [-6.504, 9.198, 3.252], [-2.168, 3.066, 3.252], [-2.168, 7.665, 5.42], [-6.504, 7.665, 5.42], [-2.168, 1.533, 5.42], [-4.336, 6.132, 5.42], [4.336, 6.132, 5.42], [0.0, 6.132, 5.42], [-4.338, 10.732, 7.58], [-4.345, 4.602, 7.594], [-6.508, 9.202, 7.591], [-0.005, 4.602, 7.597], [-2.173, 9.196, 7.596], [-2.176, 3.069, 7.596], [-0.006, 0.019, 9.733], [-0.014, 6.135, 9.775], [-6.508, 7.674, 9.762], [-4.347, 6.124, 9.779], [-2.183, 7.659, 9.764], [2.156, 7.664, 9.764], [-4.326, 10.749, 11.888], [2.14, 3.122, 11.904], [-4.35, 4.59, 11.946], [-2.176, 9.17, 11.944], [-2.173, 3.051, 11.95], [-0.037, 4.638, 11.969], [-4.267, 12.208, 14.129], [-6.526, 7.884, 14.184], [-2.108, 1.595, 14.202], [-2.192, 7.92, 14.282], [-4.35, 5.894, 14.628], [-0.052, 5.854, 14.724], [-2.671, 10.372, 15.939], [2.7, 4.196, 16.08], [-2.589, 3.61, 16.5], [0.212, 1.669, 16.804], [-0.931, 9.266, 18.596], [-2.906, 6.526, 18.656], [-0.04, 4.487, 18.507], [1.856, 7.219, 18.696], [-5.719, 8.351, 18.737], [-3.857, 11.279, 18.871], [-3.347, 8.828, 21.167], [-0.509, 6.841, 21.043], [2.346, 4.665, 21.073], [-5.519, 5.652, 20.913], [-2.638, 3.864, 20.792], [0.211, 1.828, 20.784], [-2.952, 6.226, 23.474], [-0.257, 4.177, 23.399], [-6.003, 8.298, 23.492], [-0.718, 9.285, 23.486], [2.191, 7.397, 23.474], [-3.862, 11.447, 23.528]]}, "structure_relaxed_in_r2scan": {"lattice_angstrom": [[4.336, 6.132, 0.0], [-8.672, 6.132, 0.0], [0.678, 2.214, 42.029]], "species": ["Pb", "Pb", "Pb", "Pb", "Pb", "Pb", "Pb", "Pb", "Pb", "Pb", "Pb", "Sb", "Sb", "Sb", "Ga", "Sb", "Sb", "Ga", "Ga", "Ga", "Sb", "Ga", "Ga", "Sb", "Sb", "Sb", "Ga", "Sb", "Sb", "Sb", "Ga", "Ga", "Ga", "Sb", "Sb", "Sb", "Ga", "Ga", "Ga", "Sb", "Sb", "Sb", "Ga", "Ga", "Ga", "Sb", "Sb", "Sb", "Ga", "Ga", "Ga", "Sb", "Sb", "Sb", "Ga", "Ga", "Ga", "Sb", "Sb", "Sb", "Ga", "Ga", "Ga", "Sb", "Sb", "Ga", "Sb", "Ga", "Ga", "Ga", "Ga", "Sb", "Ga", "Sb", "Sb", "Sb", "Ga", "Sb", "Ga", "Ga", "Sb", "Ga", "Sb", "Sb", "Sb", "Pb", "Pb", "Pb", "Pb", "Pb", "Pb", "Pb", "Pb", "Pb", "Pb", "Pb", "Pb", "Pb", "Pb", "Pb", "Pb", "Pb", "Pb", "Pb", "Pb", "Pb", "Pb", "Pb", "Pb"], "cartesian_positions_angstrom": [[-2.009, 9.538, -16.586], [-7.276, 8.498, -16.303], [-0.937, 4.683, -16.295], [-3.985, 6.793, -16.419], [-4.769, 11.897, -16.226], [0.982, 7.522, -16.015], [-4.931, 9.159, -14.303], [-3.08, 4.142, -13.904], [-1.882, 10.128, -13.527], [0.144, 5.759, -12.556], [-4.403, 12.184, -12.568], [-2.274, 1.893, -12.083], [-2.071, 7.621, -11.929], [-6.322, 7.746, -12.016], [-4.261, 6.085, -11.851], [-4.282, 10.767, -9.837], [0.061, 4.57, -9.78], [-6.424, 9.194, -9.746], [-2.144, 9.157, -9.738], [-2.127, 3.062, -9.709], [-4.304, 4.576, -9.673], [0.027, 6.106, -7.611], [-4.307, 12.237, -7.617], [-6.488, 7.661, -7.582], [-2.145, 7.649, -7.565], [2.193, 7.636, -7.575], [-4.327, 6.153, -7.555], [-4.336, 4.599, -5.42], [-4.336, 10.731, -5.42], [0.0, 4.599, -5.42], [-2.168, 9.198, -5.42], [-6.504, 9.198, -5.42], [-2.168, 3.066, -5.42], [-2.168, 7.665, -3.252], [-6.504, 7.665, -3.252], [-2.168, 1.533, -3.252], [-4.336, 6.132, -3.252], [-4.336, 12.264, -3.252], [0.0, 6.132, -3.252], [-4.336, 4.599, -1.084], [-4.336, 10.731, -1.084], [0.0, 4.599, -1.084], [-2.168, 9.198, -1.084], [-6.504, 9.198, -1.084], [-2.168, 3.066, -1.084], [-2.168, 7.665, 1.084], [-6.504, 7.665, 1.084], [-2.168, 1.533, 1.084], [-4.336, 6.132, 1.084], [4.336, 6.132, 1.084], [0.0, 6.132, 1.084], [-4.336, 4.599, 3.252], [-4.336, 10.731, 3.252], [0.0, 4.599, 3.252], [-2.168, 9.198, 3.252], [-6.504, 9.198, 3.252], [-2.168, 3.066, 3.252], [-2.168, 7.665, 5.42], [-6.504, 7.665, 5.42], [-2.168, 1.533, 5.42], [-4.336, 6.132, 5.42], [4.336, 6.132, 5.42], [0.0, 6.132, 5.42], [-4.329, 10.738, 7.585], [-4.335, 4.612, 7.595], [-6.503, 9.206, 7.583], [-0.004, 4.604, 7.593], [-2.164, 9.199, 7.591], [-2.173, 3.068, 7.588], [0.01, 0.03, 9.734], [-0.011, 6.139, 9.761], [-6.49, 7.688, 9.755], [-4.326, 6.142, 9.767], [-2.168, 7.682, 9.767], [2.164, 7.657, 9.748], [-4.319, 10.786, 11.908], [2.15, 3.143, 11.883], [-4.31, 4.622, 11.935], [-2.155, 9.221, 11.93], [-2.162, 3.054, 11.909], [-0.034, 4.64, 11.944], [-4.296, 12.29, 14.123], [-6.515, 7.858, 14.133], [-2.135, 1.626, 14.195], [-2.17, 8.034, 14.305], [-4.272, 5.957, 14.627], [-0.077, 5.903, 14.701], [-2.653, 10.536, 15.946], [2.734, 4.054, 16.035], [-2.677, 3.546, 16.533], [0.144, 1.594, 17.029], [-0.974, 9.251, 18.566], [-2.79, 6.548, 18.623], [0.095, 4.649, 17.968], [1.768, 7.283, 18.799], [-5.715, 8.321, 18.751], [-3.87, 11.128, 18.937], [-3.33, 8.69, 21.282], [-0.544, 6.685, 21.144], [2.157, 4.579, 20.981], [-5.59, 5.524, 20.973], [-2.601, 3.966, 20.673], [0.177, 1.804, 20.612], [-2.916, 6.141, 23.733], [-0.341, 4.058, 23.299], [-5.923, 8.283, 23.463], [-0.602, 9.288, 23.277], [2.167, 7.335, 23.455], [-4.037, 11.321, 23.414]]}}], "notes_on_the_results": {"notes": ["in cells 1 and 2 the two interfaces together are rich in the semiconductor's anions, as the search could choose among a face's endings and add atoms; a real contact with fewer to draw on could have another barrier", "the chemical potentials given are in the middle of the range that the two crystals allow; the search could add or remove atoms at those, as if from a reservoir, and the interface energy includes what that gained; had the two crystals been their only source, with pure elements left over, the same cells would give about 0.6 J/m², or less if those elements reacted in turn", "the calculated gap is 0.2 to 0.4 eV narrower than the measured one"]}, "run_times": ["structure search with the learned potential PET-MAD, 2 runs (69 to 109 atoms): 354 to 517 s each on 16 vCPUs (AMD EPYC).", "r²SCAN relaxation in our DFT code, 2 runs (69 to 109 atoms): 73 to 584 s each on 16 vCPUs (AMD EPYC, Intel Xeon).", "r²SCAN single point in our DFT code (69 atoms): 296 s on 16 vCPUs (Intel Xeon).", "r²SCAN single point in our DFT code (109 atoms): 235 s on 16 vCPUs (Intel Xeon)."]}